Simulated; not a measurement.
{"material": "amorphous Ta₉₀Ti₁₀ oxide", "family": "optical oxide films and glasses", "design": {"base": "Ta", "second": "Ti", "second_percent": 10, "third": null, "third_percent": 0, "fourth": null, "fourth_percent": 0}, "nominal_atomic_percent": {"O": 71.01, "Ta": 26.09, "Ti": 2.9}, "method": "One cell of this glass, which learned potentials quenched from the melt and DFT then relaxed. One cell's values scatter about the glass's. Springs kept the hot anions from pairing. So fast a quench leaves more disorder than a real glass has, and the composition may really crystallise or unmix. VASP then calculated the cells in r²SCAN+rVV10 at one k-point, without spin. A cell counts as relaxed if no force is over 0.15 eV/Å. A learned potential proposes how the ions follow a strain or a field, and directions in which it slides are pinned. That can leave one cell's modulus a fifth too high. The moduli are Voigt's averages, an upper bound. Neighbours are counted within 1.32 times the cation's usual distance to its three nearest anions, and their means are over the cations. The mean bond length averages each kind of bond's median. The formation energy is from the elements' crystals and molecules, whose runs had their own cutoff and k-meshes, with no correction. The electrons' responses are plain r²SCAN's. The spectrum is of independent electrons on a finer mesh, with the empty bands raised by HSE06's shift. Tauc's line is fitted where α is 30,000 to 200,000 per cm, and no gap is given where it ends well below the cells' lowest transitions. The index is at 633 nm, from ε∞ in a finite field, with that spectrum's dispersion.", "check_against_measurements": {"summary": "Against measurements on dense films and bulk glasses of oxides and oxynitrides, this method's mean error, and its root-mean-square error in a change, were: density 1% low and 5% (45 cases); Young's modulus 18% low and 21% (29 cases); index 1% high and 3% (34 cases); dielectric constant κ 3% low and 37% (76 cases); Tauc gap 13% low and 23% (31 cases, and 1 with no value). Over amorphous materials of all sorts, they were 1% high and 2% for 50 bond lengths, and 1% high and 13% for 53 coordination numbers. No formation energy or thermal conductivity was compared.", "properties": {"density": {"bar": "met", "least_change_taken_as_resolved": "12%"}, "Young's modulus": {"bar": "missed, with an error in a change of 21% (23% among films), against a bar of 11% and 64% for predicting no change", "least_change_taken_as_resolved": "26%"}, "refractive index": {"bar": "missed, with an error in a change of 4.1% among films, against a bar of 3.5% and 19% for predicting no change", "least_change_taken_as_resolved": "7%"}, "dielectric constant κ": {"bar": "missed, with an error in a change of 37% (45% among films), against a bar of 15% and 90% for predicting no change", "least_change_taken_as_resolved": "57%"}, "Tauc gap": {"bar": "missed, with an error in a change of 23%, against a bar of 9% and 39% for predicting no change", "least_change_taken_as_resolved": "26%"}, "mean bond length": {"bar": "missed, with an error in a change of 2.7% among films, against a bar of 2% and 22% for predicting no change", "least_change_taken_as_resolved": "4%"}, "mean coordination number": {"bar": "missed, with an error in a change of 13% (15% among films), against a bar of 10% and 69% for predicting no change", "least_change_taken_as_resolved": "17%"}}}, "atoms_in_the_cell": {"O": 71, "Ta": 26, "Ti": 3}, "density_g_per_cm3": 7.302, "youngs_modulus_gpa": 101.71, "mean_coordination": 5.724, "mean_bond_length_angstrom": 1.957, "formation_energy_ev_per_atom": -3.056, "static_dielectric_constant": 19.388, "refractive_index": 2.147, "tauc_gap_ev": 4.484, "bulk_modulus_gpa": 71.949, "shear_modulus_gpa": 40.221, "electronic_dielectric_constant": 4.411, "hse06_gap_between_levels_at_gamma_ev": 4.643, "failures": [], "structure_from_the_learned_potential": {"cubic_cell_side_angstrom": 11.265, "positions_angstrom": {"O": [[2.894, 4.521, 1.79], [5.102, 7.355, 1.196], [10.295, 3.698, 0.92], [5.284, 9.85, 6.737], [9.444, 8.37, 3.073], [5.658, 7.684, 4.069], [7.856, 4.608, 0.27], [0.719, 7.263, 4.92], [3.717, 9.453, 3.287], [0.21, 10.771, 7.929], [4.004, 1.761, 1.221], [7.97, 6.941, 8.007], [8.031, 4.101, 4.927], [10.494, 2.929, 3.515], [7.742, 1.588, 6.16], [2.807, 4.131, 10.016], [1.65, 2.628, 0.464], [4.16, 3.332, 7.805], [5.128, 4.518, 0.542], [9.182, 4.915, 9.188], [2.013, 1.631, 8.959], [6.233, 0.159, 10.084], [5.688, 1.16, 7.572], [1.671, 2.784, 6.562], [8.788, 6.984, 5.183], [3.435, 8.217, 5.635], [2.598, 7.07, 10.96], [9.453, 0.481, 4.507], [2.796, 10.402, 7.781], [0.294, 0.291, 10.529], [2.991, 6.821, 3.458], [9.75, 8.606, 8.841], [7.894, 7.365, 0.659], [6.997, 9.446, 2.335], [6.474, 4.26, 8.074], [6.48, 11.148, 4.423], [0.828, 0.901, 4.498], [8.337, 10.092, 11.142], [2.056, 7.779, 7.74], [4.747, 6.939, 7.351], [9.026, 0.201, 8.879], [1.441, 5.014, 7.88], [1.586, 9.239, 10.198], [4.293, 8.658, 9.349], [0.44, 6.071, 1.579], [10.161, 9.386, 5.974], [10.44, 2.801, 5.975], [2.844, 5.598, 5.705], [4.715, 5.023, 4.174], [9.342, 5.531, 3.153], [10.726, 6.524, 7.075], [0.117, 0.853, 1.872], [4.612, 9.862, 0.861], [7.946, 10.199, 6.923], [1.963, 8.584, 1.536], [3.293, 10.99, 10.45], [9.077, 1.618, 0.173], [7.54, 2.464, 9.597], [6.115, 6.3, 9.975], [0.465, 9.504, 3.673], [9.171, 10.764, 2.258], [10.587, 8.575, 0.658], [6.825, 5.732, 2.601], [2.683, 2.963, 4.13], [6.402, 0.602, 1.394], [4.746, 2.26, 10.222], [0.893, 4.673, 3.974], [10.671, 2.846, 9.861], [6.39, 6.01, 5.866], [7.88, 2.067, 3.234], [11.099, 6.649, 10.05]], "Ta": [[1.422, 6.464, 6.69], [5.293, 8.692, 2.461], [0.878, 2.731, 4.898], [10.263, 8.061, 4.708], [6.327, 6.077, 8.149], [9.728, 10.096, 7.786], [3.803, 8.906, 7.438], [2.404, 3.366, 8.27], [8.931, 3.453, 10.442], [7.591, 5.763, 4.321], [10.73, 4.6, 2.522], [9.784, 6.619, 8.654], [0.006, 1.891, 0.188], [4.865, 0.492, 0.082], [0.775, 7.367, 0.28], [8.81, 8.871, 1.233], [6.569, 11.247, 6.343], [8.919, 2.368, 4.968], [3.533, 3.418, 0.33], [1.605, 11.066, 9.224], [10.893, 11.19, 3.371], [6.479, 5.84, 0.667], [2.926, 4.758, 3.614], [3.322, 8.849, 10.92], [4.574, 6.64, 5.291], [7.514, 0.312, 2.846]], "Ti": [[2.205, 8.468, 3.338], [5.741, 2.584, 8.651], [8.051, 0.456, 10.37]]}}, "structure_relaxed_by_dft": {"cubic_cell_side_angstrom": 11.082, "positions_angstrom": {"O": [[3.002, 4.323, 1.9], [5.166, 7.085, 1.246], [10.3, 3.635, 1.305], [5.092, 9.468, 6.449], [9.658, 8.753, 3.084], [5.767, 7.277, 3.981], [7.965, 4.598, 10.915], [0.815, 7.188, 4.571], [3.869, 9.158, 3.384], [0.234, 10.724, 7.803], [4.118, 1.698, 1.286], [7.883, 6.758, 7.984], [7.995, 4.251, 5.091], [10.146, 3.148, 3.806], [7.217, 1.641, 6.029], [2.767, 4.187, 9.94], [1.731, 2.503, 0.503], [3.892, 3.31, 7.631], [5.233, 4.329, 0.518], [9.207, 4.563, 8.335], [1.908, 1.725, 8.884], [6.062, 0.063, 9.726], [5.214, 0.97, 7.329], [1.287, 2.966, 6.59], [8.244, 7.374, 5.124], [3.103, 7.867, 5.598], [2.533, 6.893, 10.567], [8.988, 0.439, 4.233], [2.81, 10.376, 7.781], [0.197, 0.344, 10.503], [3.198, 6.484, 3.527], [9.745, 8.41, 8.363], [7.941, 7.182, 0.848], [7.05, 9.296, 2.383], [6.192, 4.214, 8.12], [6.191, 10.974, 4.205], [0.522, 0.7, 4.664], [8.121, 9.74, 10.758], [1.796, 7.875, 7.648], [4.469, 6.751, 7.329], [8.872, 0.127, 8.733], [1.236, 5.242, 7.796], [1.479, 9.061, 10.108], [4.262, 8.547, 9.223], [0.447, 6.085, 1.562], [10.215, 9.349, 5.671], [10.007, 2.227, 6.076], [2.828, 5.294, 5.72], [4.805, 4.665, 4.347], [9.399, 5.941, 3.523], [10.51, 6.558, 6.469], [0.094, 0.987, 2.09], [4.688, 9.633, 0.88], [7.801, 10.087, 6.638], [2.234, 8.269, 1.487], [3.164, 10.763, 10.444], [8.895, 1.755, 11.047], [7.342, 2.243, 9.097], [6.02, 6.351, 9.916], [0.991, 9.537, 3.435], [9.051, 10.768, 1.9], [10.543, 8.553, 0.621], [6.965, 5.379, 2.53], [2.505, 2.623, 4.227], [6.564, 0.593, 1.095], [4.597, 2.144, 10.002], [0.997, 4.57, 3.973], [10.664, 3.043, 9.823], [6.261, 5.949, 5.966], [7.535, 2.199, 3.183], [10.707, 6.428, 9.863]], "Ta": [[1.479, 6.543, 6.409], [5.356, 8.471, 2.464], [0.612, 2.539, 4.934], [10.022, 7.804, 4.656], [6.13, 6.021, 8.086], [9.602, 9.991, 7.483], [3.602, 8.769, 7.428], [2.173, 3.51, 8.224], [8.747, 3.332, 9.79], [7.407, 5.835, 4.315], [10.658, 4.782, 2.693], [9.718, 6.371, 8.218], [11.06, 1.991, 0.375], [4.86, 0.43, 0.08], [0.753, 7.246, 0.069], [8.752, 8.83, 1.147], [6.266, 10.974, 6.116], [8.527, 2.4, 4.954], [3.563, 3.331, 0.359], [1.502, 10.993, 9.189], [10.642, 10.789, 3.316], [6.533, 5.694, 0.637], [3.019, 4.368, 3.749], [3.258, 8.7, 10.83], [4.468, 6.407, 5.257], [7.453, 0.39, 2.797]], "Ti": [[2.287, 8.206, 3.344], [5.454, 2.417, 8.362], [7.833, 0.404, 10.171]]}}, "run_times": ["melt and quench on the learned potential PET-MAD-S 1.6 (with VASP's single points, to correct its pressure), 6 runs (100 atoms): 4,305 to 9,550 s each on 4 vCPUs (AMD EPYC, Intel Xeon).", "r²SCAN+rVV10 relaxation in VASP, 6 runs (100 atoms): 669 to 3,731 s each on 16 vCPUs (AMD EPYC, Intel Xeon).", "r²SCAN response to a field in VASP, 4 runs (100 atoms): 1,489 to 3,689 s each on 16 vCPUs (AMD EPYC, Intel Xeon).", "r²SCAN+rVV10 force constants in VASP, 4 runs (100 atoms): 542 to 1,099 s each on 16 vCPUs (AMD EPYC, Intel Xeon).", "r²SCAN+rVV10 elastic constants in VASP, 6 runs (100 atoms): 961 to 2,087 s each on 16 vCPUs (AMD EPYC, Intel Xeon).", "HSE06 levels in VASP, 4 runs (100 atoms): 225 to 354 s each on 16 vCPUs (AMD EPYC, Intel Xeon).", "r²SCAN optical spectrum in VASP, 4 runs (100 atoms): 628 to 964 s each on 16 vCPUs (AMD EPYC, Intel Xeon)."]}